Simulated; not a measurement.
{"formula": "SrCu3Au2", "space_group": "P6/mmm", "property": "electric field gradients and quadrupole couplings", "method": {"name": "r²SCAN", "program": "dft", "known_error": "These runs use's own PAW data, which differ from the ground state's."}, "notes": ["The gradients are for atoms at rest. Vzz is the tensor's principal value of largest size. A coupling is the size of eQVzz/h, for the isotope's tabulated quadrupole moment Q (Stone, IAEA, INDC(NDS)-0833, 2021).", "Spin–orbit coupling is left out, which can move the gradients at and beside Au. In our tests it moved some heavy elements' by next to nothing, and Bi's in Bi₂Se₃ by over half."], "caution": "Some of these results are doubtful; see the notes after them.", "structure": {"cell": {"a": 5.438, "c": 4.215}, "sites": [["Sr", "1a", 0, 0, 0], ["Cu", "3g", 0.5, 0, 0.5], ["Au", "2c", "1/3", "2/3", 0]], "relaxed_in": "r²SCAN", "starting_structure": "a calculated one from the Open Quantum Materials Database"}, "values": {"sites": {"Sr": {"Vzz_1e21_V_per_m2": 9.31, "asymmetry": 0.0, "isotope": "87Sr", "quadrupole_coupling_size_MHz": 68.7, "highest_NQR_line_MHz": 11.4}, "Cu": {"Vzz_1e21_V_per_m2": 5.46, "asymmetry": 0.29, "isotope": "63Cu", "quadrupole_coupling_size_MHz": 29.0, "highest_NQR_line_MHz": 14.7}, "Au": {"Vzz_1e21_V_per_m2": -23.3, "asymmetry": 0.0, "Vzz_axis": "along c", "isotope": "197Au", "quadrupole_coupling_size_MHz": 308, "highest_NQR_line_MHz": 154}}}, "ground_state": {"method": "r²SCAN", "program": "dft", "energy_above_hull_meV_per_atom": 96, "magnetic_order": "none"}, "notes_on_the_results": {"notes": ["By Löwdin's projections in the DFT code, Au's d orbitals hold 9.71 electrons, and dxy + dx²−y² − (dxz + dyz)/2 − dz² is +0.03, with z along the axis of Vzz. These counts move charge from anions to cations, so they compare only between sites with like neighbours, and to about 0.03 electron. A positive imbalance makes Vzz more positive, but uneven p orbitals, which aren't counted, often outweigh it.", "The gradient at Au is less sure than the known error says. Those of linear gold(I) were 11 to 38% too small, and those of square-planar gold(III) up to 1.9 mm/s off, most of all where the measured one is near zero.", "At Sr and Cu, a coarser mesh of k-points may change the gradient by up to a quarter, or by 0.04 × 10²¹ V/m² where it is small."]}, "run_times": {"this_property": ["r²SCAN single point with electric field gradients (6 atoms, 4,275 k-points): 67 s on 4 vCPUs (Intel Xeon).", "r²SCAN single point with electric field gradients on a coarser k-mesh as a check (6 atoms, 2,160 k-points): 53 s on 4 vCPUs (Intel Xeon).", "r²SCAN single point (6 atoms, 972 k-points): 11 s on 4 vCPUs (Intel Xeon).", "Together these used 8.7 vCPU-minutes."]}}